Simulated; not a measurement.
{"film": "Mo5Si3", "face": "Mo₅Si₃(110)", "precursor": "MoCl4", "co_reactants": ["SiH3N(CH3)2"], "about": "A calculated cycle of thermal atomic layer deposition (ALD), in growth on one face of the film itself, so it says nothing of nucleation on another material. Its values are calculated, and use a measurement only where they say so. The precursor and the process may never have been tried, and volatility wasn't calculated. * marks an adsorbed species, (g) a gas and (s) a solid. Formulas show which atoms are joined, and no multiple bonds.", "caveat": "In rev-vdW-DF2's tests of this slab with Cl, CO and an adatom, a finer k-mesh than the energies' moved an energy of adsorption by up to 0.01 eV (0.7%), a wider cell (where the site was the same) by 0.010 eV (0.5%), and more held layers by 0.11 eV (5.8%), where the percentages are of those energies' mean size.", "series": ["Thermal ALD on Mo₅Si₃(110) with SiH3N(CH3)2, in which the metal's precursor changes", "Thermal ALD on Mo₅Si₃(110) from MoCl4, in which the co-reactant changes", "Thermal ALD from MoCl4 and SiH3N(CH3)2, in which the film or its face changes"], "conditions": "MoCl4 at 10 Pa for 2 s, then SiH3N(CH3)2 at 100 Pa for 10 s, each followed by 5 s in vacuum. Single MoCl4 units are in equilibrium with larger molecules, which are taken to land as such units with no barrier.", "method": {"slab": "The slab was cut from the crystal at rev-vdW-DF2's lattice (a = 9.661, c = 4.905 Å), and is 6.8 Å thick, with its lowest 39% of atoms held and Si outermost. In rev-vdW-DF2 it had the lowest surface energy of 18 endings of 3 low-index faces that aren't polar, each in its smallest cell, at chemical potentials midway between those of the film's equilibria with its two neighbouring solids.", "dft": "Plane-wave PAW DFT in our DFT code. Each adsorbed fragment and each step was calculated alone on a slab about 11 to 14 Å wide. Learned potentials proposed poses and paths, and rev-vdW-DF2 gave the structures and the adsorbates' harmonic vibrations. r²SCAN+rVV10, optB88-vdW and RPBE are single points on those. optB88-vdW is close kin to rev-vdW-DF2, so their agreement shows little. RPBE has no dispersion, and can leave a molecule unbound on those structures, which acts as a false barrier to its landing, so its kinetics means little for bulky precursors.", "network": "The steps were listed by rule: the loss of each ligand, the scissions of small fragments, chosen transfers of H and of ligands, and the ways to volatile products. A step outside that list may be faster. A metal complex or silane that any of our cycles doses is taken only in the pose in which it lands, even where a step makes it on the face. Some have a form that is lower by 0.2 to about 2 eV, so such a step can be far too slow. A larger ligand breaks down only by the one or two routes that a rough search with the learned potential PET-MAD found easiest, and takes H in one order. That choice matters: for one Ru precursor, adding other cycles' carbon fragments cut the growth 7 to 600 times, and the precursor's own deposition thousands of times.", "rates": "Harmonic transition-state theory, on the adsorbates' own modes less a saddle's lowest, with those under 50 cm⁻¹ raised to that, and ideal gases with their full entropy. There's no tunnelling, and equivalent paths count once. Diffusion and a molecule's landing in its adsorbed state are assumed to have no barrier. An atom joins or leaves a solid, with no barrier, as a bare adatom. On a flat face a lone one usually lies well above the solid, so the last ligand may leave more easily at a real step or island. A metal atom can also do so with one of the face's O, as at a kink, and in a further run with one halogen. Either can give etching, which may or may not be real. Where DFT's layers of a compound film's own elements, or of Al or Zn, gather into islands, atoms also pass straight between those and the solids, which can speed etching as well as growth, though a step's values are a lone adatom's. Other atoms first have to leave theirs.", "simulation": "Our own mean-field rate equations, with 15 sites a nm² and nothing fitted to measurements, ran from the clean face for up to 100 cycles. Residues can go on building up for thousands, so even a growth that isn't marked as still changing may later fall, or stop. By-products never return, one with a metal, Si or B but no C or H leaves no faster than its vapour pressure in that functional allows (where it isn't also a reactant, and the calculated solids and 100 Pa of O2 can make it up; RPBE's is often many powers of ten above the others', and can give false etching), and the face keeps its structure. In a cycle, residues stay on top and block the face, and a solid that their chemical potentials favour is only noted. The precursor was also run by itself, on the steps that all its cycles on this face share, and once more with its metal's carbides, nitrides, oxides and phosphides free to grow and one atomic layer of the film within reach. Any carbon of its own can also become graphite, with no barrier, in a third such run, and in no other. In those three its own O, and its N except on a nitride, are crowded as its other fragments are. No other solid has a surface of its own, so the model can miss the growth of an oxide that ends a real window. The cycles ended sooner only where they repeated exactly, or were very slow to integrate. Any others are marked as still changing if their deposit varied by over 5% plus 0.005 atoms a nm² in the last 30, unless they swing. A swing's mean can depend on the time steps. The metal and each calculated compound of the film's two elements can grow, with no barrier to nucleation or to mixing, though a bare metal atom reaches a compound only through its pure solid, and one atomic layer of the earlier film can react in each cycle, or in the whole of a reactant's run by itself. Many windows rest on that depth. Si or B that nothing takes up stays adsorbed, so its dose limits itself by assumption. Bare foreign adatoms that are under 1e-20 a site name no solid, unless the face also holds islands of them, or bare carbon chains.", "crowding": "A fragment's binding weakens as in DFT's layers of it, or of one with the same two or more atoms other than H, and steeply beyond the densest, which a small cell can make too sharp for a large ligand. Any other, and NH3, is raised by the layer's spreading pressure times its van der Waals footprint, and if it's volatile by at most its binding. Any attraction in DFT's layers is left out, unless single atoms gather into islands. A gas with a calculated vapour pressure counts as volatile above 1e-4 Pa, a sharp switch that can itself start or stop the growth. Only this cycle's own layers lend their curves, so another cycle on this face may crowd the same fragment differently. A molecule that may lie on top of the layer takes almost no room, so one that evaporates slowly can pile up past a layer. A metal complex's saddle is raised as its reactants are, and any other by the mean of its two sides. There are no hydrogen bonds between unlike species, so NH3 and H2O are hindered too much. In 5678 of our rev-vdW-DF2 calculations of a fragment or a saddle in a layer of another, made after this rule was chosen, the mean rise was 0.52 eV, and 0.80 eV by this rule, whose mean error was 0.50 eV (77% of the rises' mean size). 40% of those layers were of O, CO, Cl or F, and 75% on pure metals. A full layer can jam, since a step's products need their whole size in it, which can give a false lack of growth. Growth can be very sensitive to those sizes: making one residue 7% smaller cut one cycle's a hundredfold, and giving fragments that differ only in H their own sizes, in place of one, moved some onsets by over 200 K, in several functionals alike. The model also assumes that H crowds only H, that bare metal atoms crowd only each other, that a co-reactant's own O, N, halogen, Si, B, Al or Zn species crowd only each other (but for O beside a halide or oxide precursor), and that all the rest crowd each other. In DFT's layers those groups do crowd each other. The assumption stands in for a real layer's defects and for reactions on top of it, so the groups' amounts can add up to more than a real face holds. One further run has a single group. Where a layer was calculated in two cells, and its lone fragment binds more strongly in the wider one than in the narrower, that gain is left out, as is any smaller repulsion."}, "checks_against_measurements": ["This model missed our pass mark against published processes (70% of each outcome right, and temperatures within 50 K, better than guessing their median and 75% in order). So did an earlier version, whose cases guided its changes. It ran at its own doses, on flat faces, and is fitted to no case, but wasn't built blind to any. Growth counted, self-limited or not, at any temperature that the paper tried, unless one foreign solid stayed favoured. The figures are rev-vdW-DF2's. Its new cases are too few for a pass. Of 6 processes that grew the metal, it grew it in 3, but all of those are just old cases with one more dose. In 6 that grew an oxide or a nitride, it grew no metal, but nothing else either. For 7 precursors, its temperatures of decomposition were a mean 219 K from the published ones (42% of the absolute temperature; +162 K with its sign), or 120 K (23%; +40 K) if their carbon can become graphite, against 85 K for guessing their median. Many of the published ones are only upper bounds, and one is disputed. On the old cases, which are no test of the changes, it grew the metal in 19 of the 24 that did (RPBE in 4, and rev-vdW-DF2 in 2 if every adsorbate crowds every other), and wrongly in 3 of the 11 that didn't. It was off by 78 K (16%; +58 K) in 18 lowest reported temperatures of growth, against 47 K for guessing, and by 267 K (50%; +255 K) in 8 of decomposition, or 126 K (24%; +37 K) with graphite, against 86 K. Temperatures outside 50 to 650 °C count as those ends, and without graphite 9 of the 15 precursors didn't decompose below 650 °C. Most of the processes that grew the metal burn the ligands of Ru, Rh or Ir, and none confirms the model's growth from a chloride, or of a silicide or an aluminide.", "The model also missed our pass mark on published processes for Co, Cu, Ni, Pt, W and four nitrides, with no silicide or aluminide among them. They were listed beforehand, but the model was then changed after runs on closely related cycles, and a few weren't calculated. In rev-vdW-DF2 it grew the metal in 13 of 15 that did (7 if every adsorbate crowds every other, and 4 in RPBE), though two of those were only a Cu precursor's own decomposition. The count stayed at 13 until more of nitrogen's steps were added, which made it 14, but that came after these results had been seen, so the gain is no test. It grew the metal in just 2 of 12 more that had been set aside as poorer tests. It grew a conducting nitride in 2 of 10 that did, and only from 450 °C. Of 28 that gave an oxide, another nitride or nothing, it wrongly grew the conductor in 11 (4 with that crowding), and nothing in 14. With O₂ or O₃ as the only co-reactant, all 12 processes of Co, Cu, Ni and W really gave oxides, but it gave the metal in 7. It was off by a mean 122 K (23% of the absolute temperature; +89 K with its sign) in 11 lowest reported temperatures of growth, most of all on the nitrides, against 79 K for guessing their median. In 11 temperatures of decomposition, many only bounds and none on Cu or Ni, it was off by 264 K (51%; +264 K), or 135 K (26%; +84 K) with graphite, against 66 K. Those figures count as 650 °C the 2 that didn't grow below that, and the 7 that didn't decompose (1 with graphite).", "Against the tabulated enthalpies of 26 whole reactions of 12 precursors (halides, carbonyls and RuO₄), for each molecule of precursor, the mean absolute error was 1.57 eV (47% of the mean size) in rev-vdW-DF2, 1.59 (47%) in r²SCAN+rVV10, 1.94 (57%) in optB88-vdW and 1.76 (52%) in RPBE. Every one was too far uphill in every method, so the methods' spread doesn't show this error. VASP repeated three of them in all but RPBE, and was a further 0.05 to 0.36 eV uphill (2% to 13% of the error). In rev-vdW-DF2, 93 differences between them of over 0.3 eV (5.1 on average) were 15% off, and 95% had the right sign. So rev-vdW-DF2 missed our pass mark (0.5 eV and 15%). For 3 that burn two precursors' ligands, the mean absolute error was 5.53 eV (8.9% of the mean size) in rev-vdW-DF2, 4.46 (7.1%) in r²SCAN+rVV10, 5.67 (9.1%) in optB88-vdW and 4.88 (7.8%) in RPBE. So rev-vdW-DF2 missed our pass mark (the same).", "Against 15 barriers of small molecules on Ru, Rh, Ir and NiAl, derived from measurements (three are those of functionals that match molecular beams, one of them RPBE), the mean absolute error was 0.41 eV (46% of the mean size) in rev-vdW-DF2, 0.50 (55%) in r²SCAN+rVV10, 0.35 (39%) in optB88-vdW and 0.16 (18%) in RPBE. On average rev-vdW-DF2 put the 7 from the gas 0.56 eV (77%) too low, the 5 splittings on the surface 0.29 eV (31%) too low and the 3 recombinations 0.28 eV (22%) too high. In rev-vdW-DF2, 29 differences between them of over 0.2 eV (0.87 on average) were 58% off, and 86% had the right sign. So rev-vdW-DF2 missed our pass mark (0.2 eV and 25%, with differences under 50% off and 85% right in sign). RPBE met it. Trends between faces are barely tested. No measured case had a halogen, a precursor or a large ligand, or was on Mo or a silicide.", "Against 9 binding energies of H, O and small molecules on Ru, Rh and Ir, derived from measurements, the mean absolute error was 0.33 eV (29% of the mean size) in rev-vdW-DF2, 0.49 (43%) in r²SCAN+rVV10, 0.33 (29%) in optB88-vdW and 0.29 (25%) in RPBE. In rev-vdW-DF2, all of them were too strong. RPBE's error is mostly that of NH₃ and two alkanes, which it binds too weakly or not at all. In rev-vdW-DF2, 7 differences between them of over 0.2 eV (0.61 on average) were 25% off, and 100% had the right sign. So rev-vdW-DF2 missed our pass mark (0.2 eV and 25%, with differences under 50% off and 85% right in sign). Trends between faces are barely tested. No measured case had a halogen, a precursor or a large ligand, or was on Mo or a compound."], "this_network": {"fragments": 71, "steps": {"with a saddle": 107, "with no saddle on their lowest proposed path": 1, "with an estimated top": 5, "dropped, since a fragment of theirs falls apart by itself": 1}, "layers": 17}, "how_steps_are_given": "Each functional's list is the reaction energy and the barrier (electronic, in eV), and log10 of the rate constant per second at 200, 300 and 400 °C. All are for the bare face, and count from reactants that lie apart, so crowding changes them. A rate is the constant times each reactant's coverage, and a landing's is for one site at its dose's pressure. The bonds and the prefactor are rev-vdW-DF2's, and the prefactor goes with the electronic barrier at 300 °C. The lists of fastest steps rank only scissions, chosen transfers and desorption, and not additions or most other reverse steps, which may be faster.", "cycle": {"simulation": "rev-vdW-DF2's at 375 °C", "outcome": "self-limited growth, off the film's composition", "its last cycle's balance for each Mo atom, to two figures, without traces but with side reactions, which an endless supply of gas can make huge": "1.2 MoCl4(g) + 4.1 SiH3N(CH3)2(g) → MoSi2(s) + 0.17 MoCl3(g) + 3.3 CH3NCH2(g) + 2 SiCl2(g) + 0.36 C2H2(g) + 0.73 HCN(g) + 9.2 H2(g)", "route": "One closed route along that cycle's net flows, for one unit of MoSi2. Others run beside it, so its net reaction needn't be the balance.", "net": {"reaction": "MoCl4(g) + 4 SiH3N(CH3)2(g) → MoSi2(s) + 4 CH3NCH2(g) + 2 SiCl2(g) + 8 H2(g)", "electronic energy, and free energy at 200, 300 and 400 °C with each gas at 1 bar, in eV": {"rev-vdW-DF2": [4.2, -2.11, -3.21, -4.33], "r²SCAN+rVV10": [5.71, -0.61, -1.71, -2.82], "optB88-vdW": [4.81, -1.51, -2.61, -3.72], "RPBE": [3.88, -2.43, -3.53, -4.65]}, "agreement": "The functionals agree on the sign at 300 °C, where they differ by up to 1.82 eV, or 66% of its mean size.", "by_other_methods": {"about": "Enthalpy at 298 K, partly from measurement. The gases and the solid's free atoms are in each method, in Gaussians, with rev-vdW-DF2's vibrations. The atoms condense by their elements' measured enthalpies of sublimation (CRC Handbook, 2000), and a compound forms from its elements in rev-vdW-DF2. It has no spin–orbit coupling, whose lowering of a heavy atom would put deposition further downhill. No rate or simulation uses it. Against the tabulated enthalpies of 12 reductions of gaseous halides and oxides by H₂, the mean absolute error was 0.46 eV (20% of the mean size) in ωB97M-V, 0.55 (23%) in ωB97M(2) and 0.35 (15%) in CCSD(T). So ωB97M-V missed our pass mark (0.5 eV and 15%). On the 26 reactions by which the slabs' methods were checked, the mean absolute error was 0.72 eV (21% of the mean size) in ωB97M-V, 0.85 (25%) in ωB97M(2) and 0.32 (9.4%) in CCSD(T). On the 3 that burn ligands, the mean absolute error was 1.68 eV (2.7% of the mean size) in ωB97M-V, 1.68 (2.7%) in ωB97M(2) and 0.32 (2.1%) in CCSD(T) (on the 1 that gave a value). No scored case had Rh or Ir.", "enthalpy_at_25_°C_eV": {"CCSD(T)": 2.8, "ωB97M-V": 3.11, "ωB97M(2)": 3.45}}}, "doses": [{"dose": "MoCl4", "sum": "MoCl4(g) + 4 Si* → MoSi2(s) + 2 SiCl2(g)", "steps": [{"step": "MoCl4(g) → MoCl4*", "rev-vdW-DF2": [-3.63, 0.0, 3.7, 3.7, 3.6], "r²SCAN+rVV10": [-3.53, 0.0, 3.7, 3.7, 3.6], "optB88-vdW": [-3.48, 0.0, 3.7, 3.7, 3.6], "RPBE": [-1.77, 0.0, 3.7, 3.7, 3.6]}, {"step": "MoCl4* → MoCl3* + Cl*, with no saddle by assumption", "note": "Many starts of MoCl4* fell apart as they relaxed on the learned potential PET-MAD, so the simulation lets it split and rejoin with no saddle, beside any path that has one. DFT didn't test that.", "reaction_energy_eV": {"rev-vdW-DF2": -1.36, "r²SCAN+rVV10": -1.41, "optB88-vdW": -1.38, "RPBE": -1.33}}, {"step": "MoCl3* → MoCl2* + Cl*", "rev-vdW-DF2": [-0.23, 0.62, 5.7, 6.8, 7.6], "r²SCAN+rVV10": [-0.28, 0.63, 5.5, 6.7, 7.5], "optB88-vdW": [-0.21, 0.65, 5.3, 6.5, 7.4], "RPBE": [-0.06, 0.66, 5.2, 6.4, 7.3], "bonds_at_the_saddle": "Mo–Cl 3.94 Å", "log10_prefactor": 12.3}, {"step": "MoCl2* → MoCl* + Cl*", "rev-vdW-DF2": [0.26, 1.24, 0.5, 2.8, 4.4], "r²SCAN+rVV10": [0.31, 1.38, -1.1, 1.5, 3.3], "optB88-vdW": [0.2, 1.19, 1.0, 3.2, 4.7], "RPBE": [-0.13, 0.89, 4.2, 5.9, 7.0], "bonds_at_the_saddle": "Mo–Cl 3.25 Å", "log10_prefactor": 13.7}, {"step": "MoCl* → Mo* + Cl*", "rev-vdW-DF2": [0.59, 1.43, -3.2, -0.5, 1.4], "r²SCAN+rVV10": [0.63, 1.49, -3.7, -1.0, 1.0], "optB88-vdW": [0.61, 1.47, -3.5, -0.8, 1.1], "RPBE": [0.8, 1.59, -4.8, -1.8, 0.2], "bonds_at_the_saddle": "Mo–Cl 3.58 Å", "log10_prefactor": 12.1}, {"step": "Cl* + Si* → SiCl*", "times": "2", "rev-vdW-DF2": [0.14, 1.08, 1.7, 3.7, 5.1], "r²SCAN+rVV10": [0.13, 1.22, 0.1, 2.4, 4.0], "optB88-vdW": [0.09, 1.03, 2.2, 4.1, 5.4], "RPBE": [-0.01, 0.91, 3.4, 5.1, 6.3], "bonds_at_the_saddle": "Si–Cl 2.17 Å", "log10_prefactor": 13.1}, {"step": "SiCl* + Cl* → SiCl2*", "times": "2", "rev-vdW-DF2": [0.33, 1.11, 1.0, 3.1, 4.5], "r²SCAN+rVV10": [0.36, 1.24, -0.3, 1.9, 3.6], "optB88-vdW": [0.3, 1.1, 1.1, 3.2, 4.6], "RPBE": [0.22, 1.1, 1.1, 3.1, 4.6], "bonds_at_the_saddle": "Si–Cl 3.04 Å", "log10_prefactor": 12.8}, {"step": "SiCl2* → SiCl2(g)", "times": "2", "rev-vdW-DF2": [2.56, 2.56, -9.5, -5.0, -1.8], "r²SCAN+rVV10": [2.89, 2.89, -12.9, -7.8, -4.2], "optB88-vdW": [2.55, 2.55, -9.4, -4.9, -1.7], "RPBE": [1.82, 1.82, -1.6, 1.6, 3.8], "log10_prefactor": 17.6}, {"step": "Mo* → Mo(s)", "reaction_energy_eV": {"rev-vdW-DF2": -1.62, "r²SCAN+rVV10": -1.6, "optB88-vdW": -1.6, "RPBE": -1.41}}, {"step": "1/2 Mo(s) + Si* → 1/2 MoSi2(s)", "times": "2", "reaction_energy_eV": {"rev-vdW-DF2": -0.9, "r²SCAN+rVV10": -0.98, "optB88-vdW": -0.83, "RPBE": -0.88}}]}, {"dose": "SiH3N(CH3)2", "sum": "4 SiH3N(CH3)2(g) → 4 CH3NCH2(g) + 8 H2(g) + 4 Si*", "steps": [{"step": "SiH3N(CH3)2(g) → SiH3N(CH3)2*", "times": "4", "rev-vdW-DF2": [-1.5, 0.0, 5.0, 4.9, 4.9], "r²SCAN+rVV10": [-1.64, 0.0, 5.0, 4.9, 4.9], "optB88-vdW": [-1.41, 0.0, 5.0, 4.9, 4.9], "RPBE": [-0.54, 0.0, 5.0, 4.9, 4.4]}, {"step": "SiH3N(CH3)2* → SiH2N(CH3)2* + H*", "times": "4", "note": "Its lowest proposed path had no saddle. Any further barrier is the height of a pose on that path over the lowest one.", "rev-vdW-DF2": [-0.7, 0.0, 13.0, 13.1, 13.1], "r²SCAN+rVV10": [-0.7, 0.0, 13.0, 13.0, 13.1], "optB88-vdW": [-0.73, 0.0, 13.0, 13.1, 13.1], "RPBE": [-0.73, 0.0, 13.0, 13.1, 13.1], "log10_prefactor": 13.1}, {"step": "SiH2N(CH3)2* → SiHN(CH3)2* + H*", "times": "4", "rev-vdW-DF2": [-0.18, 0.71, 6.0, 7.3, 8.2], "r²SCAN+rVV10": [-0.24, 0.68, 6.4, 7.5, 8.4], "optB88-vdW": [-0.11, 0.74, 5.7, 7.0, 7.9], "RPBE": [-0.15, 0.7, 6.2, 7.4, 8.3], "bonds_at_the_saddle": "Si–H 1.87 Å", "log10_prefactor": 13.5}, {"step": "SiHN(CH3)2* → SiN(CH3)2* + H*", "times": "4", "rev-vdW-DF2": [-0.37, 0.49, 8.3, 9.2, 9.8], "r²SCAN+rVV10": [-0.38, 0.51, 8.0, 8.9, 9.6], "optB88-vdW": [-0.38, 0.47, 8.5, 9.3, 9.9], "RPBE": [-0.4, 0.48, 8.4, 9.2, 9.8], "bonds_at_the_saddle": "Si–H 2.96 Å", "log10_prefactor": 13.4}, {"step": "SiN(CH3)2* → N(CH3)2* + Si*", "times": "4", "rev-vdW-DF2": [0.06, 1.08, 0.4, 2.3, 3.7], "r²SCAN+rVV10": [0.1, 1.19, -0.8, 1.4, 2.9], "optB88-vdW": [0.12, 1.08, 0.4, 2.3, 3.7], "RPBE": [0.41, 1.5, -4.1, -1.3, 0.6], "bonds_at_the_saddle": "N–Si 2.24 Å", "log10_prefactor": 11.9}, {"step": "N(CH3)2* → CH3NCH2* + H*", "times": "4", "rev-vdW-DF2": [-0.28, 1.46, -1.0, 1.5, 3.2], "r²SCAN+rVV10": [-0.34, 1.46, -1.1, 1.4, 3.2], "optB88-vdW": [-0.23, 1.58, -2.3, 0.4, 2.3], "RPBE": [-0.11, 1.4, -0.4, 2.0, 3.7], "bonds_at_the_saddle": "C–H 1.42 Å", "log10_prefactor": 14.3}, {"step": "CH3NCH2* → CH3NCH2(g)", "times": "4", "rev-vdW-DF2": [2.3, 2.3, -5.1, -1.0, 1.9], "r²SCAN+rVV10": [2.45, 2.45, -6.7, -2.4, 0.7], "optB88-vdW": [2.28, 2.28, -4.9, -0.9, 2.0], "RPBE": [1.19, 1.19, 6.8, 8.8, 10.2], "log10_prefactor": 19.2}, {"step": "2 H* → H2*", "times": "8", "note": "Its top is the highest of several saddles.", "rev-vdW-DF2": [1.01, 1.18, 2.1, 4.3, 6.0], "r²SCAN+rVV10": [1.17, 1.29, 0.9, 3.4, 5.2], "optB88-vdW": [0.96, 1.14, 2.5, 4.7, 6.3], "RPBE": [0.86, 1.11, 2.8, 5.0, 6.5], "bonds_at_the_saddle": "H–H 0.76 Å", "log10_prefactor": 14.8}, {"step": "H2* → H2(g)", "times": "8", "rev-vdW-DF2": [0.06, 0.06, 11.4, 11.4, 11.3], "r²SCAN+rVV10": [0.05, 0.05, 11.5, 11.4, 11.4], "optB88-vdW": [0.07, 0.07, 11.3, 11.2, 11.2], "RPBE": [-0.01, 0.0, 12.2, 12.0, 11.8], "log10_prefactor": 11.9}]}]}, "competing_reactions": {"fastest_steps_of_each_reactant_and_ligand": {"MoCl4*": [{"step": "MoCl4* → MoCl3* + Cl*", "rev-vdW-DF2": [-1.36, 0.02, 12.4, 12.5, 12.5], "r²SCAN+rVV10": [-1.41, 0.02, 12.4, 12.5, 12.5], "optB88-vdW": [-1.38, 0.01, 12.6, 12.6, 12.6], "RPBE": [-1.33, 0.01, 12.6, 12.6, 12.7], "bonds_at_the_saddle": "Mo–Cl 2.82 Å", "log10_prefactor": 12.7}, {"step": "MoCl4* + Si* → MoCl3* + SiCl*", "rev-vdW-DF2": [-1.21, 0.79, 5.0, 6.5, 7.5], "r²SCAN+rVV10": [-1.28, 0.94, 3.4, 5.1, 6.4], "optB88-vdW": [-1.3, 0.62, 6.8, 7.9, 8.7], "RPBE": [-1.35, 0.74, 5.5, 6.9, 7.9], "bonds_at_the_saddle": "Mo–Cl 2.60 Å, Cl–Si 2.46 Å", "log10_prefactor": 13.4}, {"step": "MoCl4* + SiH3* → MoCl3* + SiH3Cl*", "rev-vdW-DF2": [-0.49, 1.38, -1.2, 1.3, 3.1], "r²SCAN+rVV10": [-0.57, 1.35, -0.9, 1.6, 3.3], "optB88-vdW": [-0.44, 1.35, -0.9, 1.6, 3.3], "RPBE": [-0.62, 1.28, -0.1, 2.2, 3.8], "bonds_at_the_saddle": "Mo–Cl 2.53 Å, Cl–Si 2.51 Å", "log10_prefactor": 13.5}, {"step": "MoCl4* → MoCl4(g)", "rev-vdW-DF2": [3.63, 3.63, -19.1, -12.5, -7.9], "r²SCAN+rVV10": [3.53, 3.53, -18.0, -11.6, -7.2], "optB88-vdW": [3.48, 3.48, -17.5, -11.2, -6.8], "RPBE": [1.77, 1.77, 0.8, 3.9, 6.0], "log10_prefactor": 19.4}], "SiH3N(CH3)2*": [{"step": "SiH3N(CH3)2* → SiH2N(CH3)2* + H*", "values": "as above"}, {"step": "SiH3N(CH3)2* → N(CH3)2* + SiH3*", "note": "In DFT further bonds parted beyond its top.", "rev-vdW-DF2": [-0.88, 0.52, 6.0, 7.0, 7.7], "r²SCAN+rVV10": [-0.83, 0.58, 5.3, 6.4, 7.2], "optB88-vdW": [-0.94, 0.49, 6.3, 7.2, 7.9], "RPBE": [-0.58, 0.64, 4.7, 5.9, 6.7], "bonds_at_the_saddle": "N–Si 2.43 Å", "log10_prefactor": 11.5}, {"step": "SiH3N(CH3)2* → SiH3N(CH3)2(g)", "rev-vdW-DF2": [1.5, 1.5, 1.9, 4.6, 6.5], "r²SCAN+rVV10": [1.64, 1.64, 0.4, 3.3, 5.4], "optB88-vdW": [1.41, 1.41, 2.9, 5.4, 7.1], "RPBE": [0.54, 0.54, 12.2, 13.0, 13.1], "log10_prefactor": 17.8}]}, "the_precursor_alone": {"about": "One dose and purge of the precursor on the clean face at 400 °C, in rev-vdW-DF2's simulation.", "gases_given_off_less_taken_up_per_nm2": {"MoCl4(g)": -4.2, "MoCl3(g)": 1.1, "SiCl2(g)": 0.72, "SiCl4(g)": 0.0061}, "left_on_each_nm2": {"MoCl3*": 3.0, "SiCl2*": 1.3, "Cl*": 0.086}, "doubt": "For its gases to leave at 400 °C, the model's crowding has to weaken their binding: MoCl3's by at least 2.2 eV. On a real face they may stay, or react in another way.", "one_of_its_routes": "3/8 Mo5Si3(s) + MoCl4(g) → 5/8 Mo3Si(s) + MoCl3* + 1/2 SiCl2*", "steps": [{"step": "MoCl4(g) → MoCl4*", "values": "as above"}, {"step": "MoCl4* → MoCl3* + Cl*, with no saddle by assumption", "values": "as above"}, {"step": "3/4 Mo5Si3(s) → 5/4 Mo3Si(s) + Si*", "times": "1/2", "reaction_energy_eV": {"rev-vdW-DF2": 0.93, "r²SCAN+rVV10": 1.01, "optB88-vdW": 0.9, "RPBE": 0.94}}, {"step": "Cl* + Si* → SiCl*", "times": "1/2", "values": "as above"}, {"step": "SiCl* + Cl* → SiCl2*", "times": "1/2", "values": "as above"}]}, "by_thermodynamics": {"about": "Each reactant's most favourable overall reaction by itself or with the film, whatever its rate, among the calculated solids and this network's gases, by rev-vdW-DF2's free energy at 300 °C.", "MoCl4": {"reaction": "Mo5Si3(s) + MoCl4(g) → 2 Mo3Si(s) + SiCl4(g)", "electronic energy, and free energy at 200, 300 and 400 °C with each gas at 1 bar, in eV": {"rev-vdW-DF2": [-1.92, -1.68, -1.63, -1.58], "r²SCAN+rVV10": [-1.75, -1.51, -1.46, -1.41], "optB88-vdW": [-1.85, -1.61, -1.56, -1.51], "RPBE": [-1.47, -1.22, -1.18, -1.13]}, "agreement": "The functionals agree on the sign at 300 °C, where they differ by up to 0.45 eV, or 31% of its mean size."}, "SiH3N(CH3)2": {"reaction": "0.6071 Mo5Si3(s) + SiH3N(CH3)2(g) → 1.036 MoSi2(s) + 1/4 Si3N4(s) + 2 MoC(s) + 9/2 H2(g)", "electronic energy, and free energy at 200, 300 and 400 °C with each gas at 1 bar, in eV": {"rev-vdW-DF2": [-1.51, -3.78, -4.09, -4.43], "r²SCAN+rVV10": [-1.34, -3.61, -3.93, -4.26], "optB88-vdW": [-1.42, -3.69, -4.01, -4.34], "RPBE": [-0.29, -2.55, -2.87, -3.2]}, "agreement": "The functionals agree on the sign at 300 °C, where they differ by up to 1.22 eV, or 33% of its mean size."}}, "decomposition_in_the_gas": {"method": "Single points in Gaussian bases in our DFT code, on PBE0-D3(BJ) structures, for the single steps that a search with the learned potential OrbMol-v2 found likeliest. Saddles have transition-state theory's rates, and bonds that break without one a ceiling, from rejoining at every collision. The rates are for 10 Pa of the vapour in 100 Pa of N2, and are forward ones alone, so less is lost where the products rejoin. Surfaces, chains and routes of several steps aren't counted, and can be far faster. Against 5 measured rates of silanes' and aluminium alkyls' eliminations at high pressure, the rates were off by a mean factor of 18.1 in ωB97M-V, 19.8 in PBE0-D3(BJ) and 86.0 in r²SCAN-D4. As free-energy barriers, in ωB97M-V, 8 differences between them of over 0.2 eV (0.68 on average) were 29% off, and 100% had the right sign. So ωB97M-V missed our pass mark (tenfold, with differences under 50% off and 85% right in sign). No transition metal's rate was checked, nor the slowing at low pressure. These rates aren't in the simulation.", "MoCl4": {"fastest_at_400_°C": "MoCl4 → MoCl3 + Cl", "log10 of a ceiling on the calculated channels' forward rate per second at 200, 300 and 400 °C": {"ωB97M-V": [-19.1, -13.3, -9.4], "PBE0-D3(BJ)": [-20.2, -14.2, -10.2], "r²SCAN-D4": [-22.6, -16.1, -11.7], "ωB97M(2)": [-20.0, -14.1, -10.0], "CCSD(T)": [-18.8, -13.1, -9.2]}}, "SiH3N(CH3)2": {"fastest_at_400_°C": "SiH3N(CH3)2 → SiHN(CH3)2 + H2", "log10 of the calculated channels' forward rate per second at 200, 300 and 400 °C": {"ωB97M-V": [-14.8, -9.8, -6.3], "PBE0-D3(BJ)": [-13.4, -8.7, -5.3], "r²SCAN-D4": [-12.9, -8.3, -4.9], "ωB97M(2)": [-15.8, -10.6, -7.0], "CCSD(T)": [-15.0, -10.0, -6.5]}}}}, "simulated_growth": {"about": "Simulated every 25 °C. Growth is the metal's atoms a nm² in the last cycle, and counts from 0.15. It's unlimited, as in chemical vapour deposition, if it's over 30 or if a dose of the precursor by itself still deposits over a quarter as much after 200 to 1,900 s of it, on the shared steps, which lack any traps or routes that this cycle's add. That deposit may then still be changing, by tenfold or more. What one reactant deposits otherwise is named at about that share, and etching is a net loss of the metal. Such rates assume an endless supply of gas. Self-limited growth needn't be saturated, since the cycle may clear the residues that stop a reactant by itself. A window is where growth is self-limited, the metal's share of the deposit is within 9 at.% of the film's, the precursor doesn't go on depositing with its residues, and no foreign solid is named. One is named only if it's favoured at the end of every dose (in unlimited growth, of the precursor's), among the elements and the incomplete set of compounds, nearly all binary, that were calculated. The face also has to hold over one atom a nm² of each of its foreign elements, even if only in whole ligands, so a solid may be favoured within a window too. Of several, the one that gains most for each of its atoms is named, though another may be more stable. Where the cycles swing, and no solid passes that test in all of them, one that passes it in over half of them is named. All four functionals put every checked deposition from a halide, a carbonyl or RuO4 too far uphill, by about half of its enthalpy's mean size, so a lack of growth, or etching, may be false even where they agree.", "doubt": "MoCl3 leaves as fast as its vapour pressure in the model allows at 350 to 400 °C in rev-vdW-DF2; 350 to 425 °C in r²SCAN+rVV10; 375 to 425 °C in optB88-vdW. That rate is an upper bound, and the pressure can be several powers of ten off, so any etching, onset or end of growth there is unsure.", "rev-vdW-DF2": {"outcomes": {"50 to 100 °C": "no growth of Mo5Si3", "125 to 300 °C": "no growth of Mo5Si3, with solid C favoured", "325 °C": "self-limited growth, off the film's composition, with solid C favoured", "350 to 375 °C": "self-limited growth, off the film's composition", "400 °C": "self-limited growth, off the film's composition, with solid C favoured", "425 to 650 °C": "self-limited growth, off the film's composition, with solid C favoured; a dose converts or removes nearly all of the main solid within reach, so the amounts may depend on that assumed depth"}, "°C": [100, 150, 200, 250, 300, 350, 400], "Mo in a cycle": [0, 0, 0, 0, 0.086, 4.7, 7.5], "Si in a cycle": [0, 0.064, 0, 0, 0.17, 9.4, 15], "Mo from the precursor alone": [0, 0, 0, 0, 0.0057, 0, 0], "at_300_°C_where_the_cycles_give_no_growth": {"left_on_each_nm2": {"Si*": 18, "MoCl3*": 2.7, "CH2NC*": 0.59, "MoCl2*": 0.066}, "most_limiting_step": "MoCl* → Mo* + Cl*, in the dose and purge of MoCl4. Its barrier on the bare face is 1.43 eV. Made ten times faster both ways, it raises the growth a few cycles later from 0.086 to 0.4, the most of 27 tried that pile up no residue. Over the last 20 of 200 more cycles the mean growth is 0.33 with that haste, and 0.086 without. It makes a bare adatom, which real growth may not need."}}, "r²SCAN+rVV10": {"outcomes": {"50 to 100 °C": "no growth of Mo5Si3", "125 to 150 °C": "no growth of Mo5Si3, with solid C favoured", "175 °C": "no growth of Mo5Si3, with solid SiC favoured", "200 to 275 °C": "no growth of Mo5Si3, with solid C favoured", "300 to 325 °C": "no growth of Mo5Si3", "350 to 425 °C": "self-limited growth, off the film's composition", "450 to 475 °C": "self-limited growth, off the film's composition, with solid C favoured", "500 to 650 °C": "self-limited growth, off the film's composition, with solid C favoured; a dose converts or removes nearly all of the main solid within reach, so the amounts may depend on that assumed depth"}, "°C": [100, 150, 200, 250, 300, 350, 400], "Mo in a cycle": [0, 0, 0, 0, 0, 0.15, 1.8], "Si in a cycle": [0, 0.035, 0, 0, 0.0065, 0.3, 3.6], "Mo from the precursor alone": [0, 0, 0, 0, 0, 0, 0], "at_325_°C_where_the_cycles_give_no_growth": {"left_on_each_nm2": {"Si*": 18, "MoCl3*": 2.9, "MoCl2*": 0.057}, "most_limiting_step": "MoCl* → Mo* + Cl*, in the dose and purge of MoCl4. Its barrier on the bare face is 1.49 eV. Made ten times faster both ways, it raises the growth a few cycles later from 0.022 to 0.1, the most of 24 tried that pile up no residue. Over the last 20 of 200 more cycles the mean growth is 0.1 with that haste, and 0.022 without. It makes a bare adatom, which real growth may not need."}}, "optB88-vdW": {"outcomes": {"50 to 100 °C": "no growth of Mo5Si3", "125 to 150 °C": "no growth of Mo5Si3, with solid C favoured", "175 °C": "no growth of Mo5Si3, with solid SiC favoured", "200 to 275 °C": "no growth of Mo5Si3, with solid C favoured", "300 to 375 °C": "self-limited growth, off the film's composition, with solid C favoured", "400 to 650 °C": "self-limited growth, off the film's composition, with solid C favoured; a dose converts or removes nearly all of the main solid within reach, so the amounts may depend on that assumed depth"}, "°C": [100, 150, 200, 250, 300, 350, 400], "Mo in a cycle": [0, 0, 0, 0, 4.7, 9.4], "Si in a cycle": [0, 0.033, 0, 0.0091, 2.3, 9.3, 19], "Mo from the precursor alone": [0, 0, 0, 0, 0, 0, 0], "earlier_cycles_that_did_grow_where_the_last_doesn't,_if_ten_or_more": {"275 °C": 34}, "at_275_°C_where_the_cycles_give_no_growth": {"left_on_each_nm2": {"Si*": 14, "CH2NC*": 5.1, "MoCl3*": 0.89, "CN*": 0.3}, "most_limiting_step": "None was confirmed. Making SiCl* + Cl* → SiCl2* ten times faster both ways raises the growth a few cycles later from 0.15 to 0.3, the most of 27 tried that pile up no residue, but that gain fades. Over the last 20 of 200 more cycles the mean growth is 0.21 with that haste, and 0.15 without. No other step was followed so long."}}, "RPBE": {"outcomes": {"50 to 150 °C": "no growth of Mo5Si3", "175 °C": "no growth of Mo5Si3, with solid C favoured", "200 to 225 °C": "no growth of Mo5Si3, with solid SiC favoured", "250 °C": "no growth of Mo5Si3, with solid C favoured", "275 °C": "self-limited growth, off the film's composition, with solid C favoured", "300 °C": "self-limited growth, off the film's composition", "325 to 525 °C": "self-limited growth, off the film's composition; a dose converts or removes nearly all of the main solid within reach, so the amounts may depend on that assumed depth", "550 to 650 °C": "etching; a dose converts or removes nearly all of the main solid within reach, so the amounts may depend on that assumed depth"}, "°C": [100, 150, 200, 250, 300, 350, 400], "Mo in a cycle": [0, 0, 0, 0.035, 0.98, 2.3, 2.2], "Si in a cycle": [0, 0, 0, 0.069, 2.0, 4.6, 4.5], "Mo from the precursor alone": [0, 0, 0, 0, 0, 0, -0.093], "still_changing_in_the_last_cycle": "200 °C", "at_250_°C_where_the_cycles_give_no_growth": {"left_on_each_nm2": {"MoCl*": 3.5, "SiN(CH3)2*": 3.3, "Cl*": 0.76, "Si*": 0.67}, "most_limiting_step": "MoCl* → Mo* + Cl*, in the dose and purge of SiH3N(CH3)2. Its barrier on the bare face is 1.59 eV. Made ten times faster both ways, it raises the growth a few cycles later from 0.035 to 0.24, the most of 22 tried that pile up no residue. Over the last 20 of 200 more cycles the mean growth is 0.24 with that haste, and 0.035 without. It makes a bare adatom, which real growth may not need."}}, "rev-vdW-DF2, if every adsorbate crowds every other": {"50 to 175 °C": "no growth of Mo5Si3, with solid MoCl2 favoured", "200 °C": "no growth of Mo5Si3, with solid C favoured", "225 °C": "no growth of Mo5Si3, with solid MoC favoured", "250 °C": "no growth of Mo5Si3, with solid C favoured", "275 to 300 °C": "no growth of Mo5Si3", "325 to 550 °C": "self-limited growth, off the film's composition", "575 to 650 °C": "self-limited growth, off the film's composition; a dose converts or removes nearly all of the main solid within reach, so the amounts may depend on that assumed depth"}, "rev-vdW-DF2, if a metal atom can join or leave the film with one halogen, as at a kink": {"50 to 100 °C": "no growth of Mo5Si3", "125 to 275 °C": "no growth of Mo5Si3, with solid C favoured", "300 to 375 °C": "self-limited growth, off the film's composition, with solid C favoured", "400 to 650 °C": "self-limited growth, off the film's composition, with solid C favoured; a dose converts or removes nearly all of the main solid within reach, so the amounts may depend on that assumed depth"}}, "one_simulated_cycle": {"about": "Cycle 6 of rev-vdW-DF2's simulation at 375 °C, on each nm². Only the largest amounts are given.", "doses": [{"dose": "MoCl4", "gases_given_off_less_taken_up": {"SiCl2(g)": 7.5, "MoCl4(g)": -6.9, "MoCl3(g)": 0.99, "C2H2(g)": 0.1, "HCN(g)": 0.018, "H2(g)": 0.0096}, "left_after_its_purge": {"SiCl2*": 2.9, "MoCl3*": 2.8, "C*": 0.26, "CHC*": 0.25, "SiCl*": 0.085}, "change_in_solids": {"MoSi2(s)": 2.4, "Mo5Si3(s)": 0.38}}, {"dose": "SiH3N(CH3)2", "gases_given_off_less_taken_up": {"H2(g)": 55, "SiH3N(CH3)2(g)": -24, "CH3NCH2(g)": 20, "SiCl2(g)": 4.6, "HCN(g)": 4.3, "C2H2(g)": 2.1, "SiH2Cl2(g)": 0.25}, "left_after_its_purge": {"Si*": 16, "Cl*": 1.4, "MoCl3*": 0.78, "CHC*": 0.41, "MoCl2*": 0.38, "CH*": 0.085}, "change_in_solids": {"MoSi2(s)": 3.5, "Mo5Si3(s)": -0.38}}]}, "simulated_window_up_to_400_°C": {"rev-vdW-DF2": "none", "r²SCAN+rVV10": "none", "optB88-vdW": "none", "RPBE": "none", "agreement": "No functional has one.", "rev-vdW-DF2, if every adsorbate crowds every other": "none", "rev-vdW-DF2, if a metal atom can join or leave the film with one halogen, as at a kink": "none", "self-limited growth, without the window's other conditions": {"rev-vdW-DF2": "325 to 400 °C", "r²SCAN+rVV10": "350 to 400 °C", "optB88-vdW": "300 to 400 °C", "RPBE": "275 to 400 °C"}}}